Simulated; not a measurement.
{"property": "hyperfine couplings of a paramagnetic defect, as ESR and ENDOR would see them", "host": "monoclinic HfO₂", "formula": "HfO2", "defect": "Rh on a site of Hf", "symbol": "Rh_Hf", "charge": 1, "spin_S": "1", "method": "Every coupling is calculated by DFT, and not measured, in the plane-wave PAW program VASP 6.6.1 (a patched build), with the tensors as in Szász, Hornos, Marsman and Gali (Phys. Rev. B 88, 075202). Each is under its method's name: the screened hybrid HSE06; DD-PBE0, an unscreened hybrid with a share of 1/ε∞ = 0.22 of exact exchange (with ε∞ from r²SCAN in our DFT code); the meta-GGA r²SCAN; or the GGA PBEsol. With less exact exchange a trapped carrier tends to spread further. The cell has 144 sites, on r²SCAN's lattice from our DFT code, with the Γ point alone, a cutoff of 400 eV and the PAW files Hf_sv, O and Rh_sv_GW. The starting structure and the spin came from an earlier search over sites, shapes and spins, in r²SCAN and HSE06 in our DFT code. HSE06 relaxed it at that spin, aiming at forces under 0.05 eV/Å. Each method was then made self-consistent at that one structure and spin, from HSE06's orbitals. The contact term includes VASP's perturbative term for the core's polarisation at O and Rh, which VASP finds with a GGA's potential in every method. It leaves out the frozen core's polarisation at Hf. No quadrupole coupling is given for Hf, as the field gradient there depends too much on the PAW file or on spin–orbit coupling. No zero-field splitting is given, since this method can't give one for spins on heavier atoms or on separate anions. The calculation is scalar-relativistic, with no spin–orbit coupling, and so has no g shift and no orbital term. It has no vibrations either. Nuclear spins, moments and abundances are from EasySpin's table, after Stone (IAEA INDC(NDS)-0658 and 0650).", "lab_check": "For transition-metal guests' own nuclei, the method missed its check against 28 measured couplings: HSE06's median error in a coupling's size was 39%, with 8 within 30%. DD-PBE0's was 39%, r²SCAN's 51% and PBEsol's 48%. Even the 16 d³ and d⁵ ions of V to Fe, which have little orbital moment, were all too small in size in HSE06, by 30 to 57%. The 5 d⁷ and d⁸ ions of Co, Ni and Cu, whose orbital term is left out, were all too large, by 15 to 216%. For nuclei other than transition-metal guests' own, the method passed its check against 73 measured couplings of 45 centres: HSE06's median error in a coupling's size was 7%, with 65 within 30%. DD-PBE0's was 7%, r²SCAN's 10% and PBEsol's 19%. HSE06's median error in 16 measured quadrupole couplings' sizes was 8%, and 58 of 71 centres had the point group of their source's model. Signs weren't checked, and many of the measured values were read from abstracts or from others' tables. Another 8 measured centres have no finished calculation.", "known_error": "In tests in HSE06 on a few centres, the largest coupling of the atom with the most spin changed by up to 7% in a cell twice as large (5 centres, in SiC, AlN, Si₃N₄ and HfO₂), by up to 3% with a higher cutoff and finer grids (9 centres), and by under 1% when relaxed further (10). In the first two of those tests, weaker couplings changed by up to 11% and 6%. All of those were at the Γ point. For five more centres in smaller cells of InGaZnO₄, In₂O₃ and ZnO, three of them at a mean-value point, the higher cutoff and finer grids changed none by over 4%. In narrower gaps the spin reaches further, and the errors are larger: for Se⁺ in Si, in PBEsol, 512 sites on a mesh changed the nearest Si's coupling by about 20%, and a weaker one by over a factor of two. Each PAW file was tested on a few small radicals or free ions, against all-electron X2C in PySCF in the same functional, with the coupling's operator by our own code. Each isotope below has VASP's error in a for the worst test with s-like spin, and for the worst with pure p or d spin, whose a comes from polarisation alone, where there was such a test. Those errors are percentages of the all-electron HSE06 value, and a positive one lies on the side away from zero. With p or d spin, much of r²SCAN's and PBEsol's difference from HSE06 in a is this error in the core's treatment, so b and the atoms' spins compare the functionals more fairly. The field gradients weren't tested in that way. Quadrupole couplings of B, Zn, Ga, Ge and In may be somewhat off. Searching 47 defects again, with three times the random moves, found a state that was over 0.1 eV lower at 5 of their 154 stable charges (3%), all in oxides.", "definitions": "Couplings are for H = S·A·I, with the state's whole spin S, and include the sign of the isotope's magnetic moment. The isotropic part a is the contact term. The axial part b is half of the dipolar principal value of largest size, so an axial tensor has a + 2b along its axis and a − b across it. At g = 2, 28.0 MHz splits a line by 1 mT. Vzz is the electric field gradient's principal value of largest size, and η is |Vxx − Vyy|/|Vzz|. In the methods other than HSE06, b and Vzz are from the principal values whose axes lie nearest to HSE06's. An atom's spin is the net spin, in electrons, of all the space that is nearer to it than to any other atom, so a vacancy's is shared among its neighbours. The parts by angular momentum are those within its PAW sphere, which misses much of a diffuse orbital and can take in some of a neighbour's. Places are in Å from the defect's middle. They and the axes are in the Cartesian frame of the primitive cell below. A small v is a vacancy.", "notes": ["Another state, with S = 0, was relaxed too, and in HSE06 lies 0.11 eV above this one.", "Spin lies in the d shell of Rh. Except in high-spin d⁵ and octahedral d³, the missing orbital term can change its couplings by up to a factor of three, or even their sign."], "structure_in_HSE06": {"in_words": "One Rh lies on a 7-fold site of Hf, with 6 O at 1.84 to 2.14 Å.", "atoms_as_element_x_y_z_spin": ["Rh 0.00 0.00 0.00 1.15", "O 0.89 -1.35 -0.89 0.45", "O 1.58 1.05 0.10 0.12", "O 0.62 -0.69 1.66 0.10", "O -1.11 1.41 0.96 0.04", "O -1.62 -1.14 0.66 0.02", "O -0.77 1.23 -1.58 0.03", "O -1.41 -1.31 -2.09 0.00"]}, "spin_on_all_atoms_by_element": {"HSE06": {"Hf": 0.0, "O": 0.85, "Rh": 1.15}, "DD-PBE0": {"Hf": 0.0, "O": 0.86, "Rh": 1.14}, "r²SCAN": {"Hf": 0.0, "O": 0.91, "Rh": 1.08}, "PBEsol": {"Hf": 0.02, "O": 0.98, "Rh": 1.0}}, "isotopes": {"¹⁰³Rh": {"I": "1/2", "γ/2π_MHz/T": -1.348, "natural_abundance_percent": 100.0, "tests_on_radicals": {"with pure d spin": {"all_electron_a_in_HSE06_MHz": 95.3, "VASP's_error_percent": {"HSE06": 2, "r²SCAN": 7, "PBEsol": 1}}}}, "¹⁷O": {"I": "5/2", "γ/2π_MHz/T": -5.774, "Q_barn": -0.0256, "natural_abundance_percent": 0.038, "tests_on_radicals": {"with s-like spin": {"all_electron_a_in_HSE06_MHz": -275, "VASP's_error_percent": {"HSE06": 3, "r²SCAN": 15, "PBEsol": 6}}, "with pure p spin": {"all_electron_a_in_HSE06_MHz": -58.8, "VASP's_error_percent": {"HSE06": 5, "r²SCAN": 69, "PBEsol": 19}}, "VASP's_error_in_b_in_HSE06_percent": 2}}, "¹⁷⁷Hf": {"I": "7/2", "γ/2π_MHz/T": 1.728, "Q_barn": 3.37, "natural_abundance_percent": 18.6, "tests_on_radicals": {"with pure d spin": "none", "with s-like spin": {"all_electron_a_in_HSE06_MHz": 511, "VASP's_error_percent": {"HSE06": 10, "r²SCAN": 10, "PBEsol": 12}}, "VASP's_error_in_b_in_HSE06_percent": -7}}}, "about_the_shells": "No symmetry was imposed on the runs. The approximate point group has those of the crystal's operations that keep the nearby atoms within 0.07 Å (0.2 Å in a flexible network, if its bonds match), and the main spins and their couplings within 15%, in HSE06 or on a mesh if one was run. Spins and tensors are averaged over it, since the supercell and its k-point often have less symmetry than the defect. Where they split like nuclei by more than that, the group found is too low. A shell is the nuclei of one element that lie about as far from the defect's middle and whose principal values match within about 5% of the largest, by symmetry or by chance. Its values are their mean, and its place, neighbours and axis are those of one of them. Only the defect's own atoms, those with the most spin and the most strongly coupled are given, and none that lies nearly as close to the defect's image in the next cell. The values are for one frozen structure, whose spin can be gathered on fewer atoms than ESR finds. A real centre that hops or tunnels between like distortions shows their average, and one on another of the host's sites may differ.", "approximate_point_group": "C1", "shells": [{"nucleus": "¹⁰³Rh", "count": 1, "role": "the defect's own and the one with the most spin in HSE06", "place_Å": "0.00 0.00 0.00", "neighbours": "6 O at 1.84 to 2.14 Å", "spin_on_each_atom": {"HSE06": 1.148, "DD-PBE0": 1.136, "r²SCAN": 1.085, "PBEsol": 1.002}, "spin_in_its_sphere_in_HSE06": {"s": 0.003, "p": 0.001, "d": 1.133, "f": 0.001}, "isotropic_a_MHz": {"HSE06": 38.2, "DD-PBE0": 37.8, "r²SCAN": 35.3, "PBEsol": 23.4}, "core's_part_of_a_in_HSE06_MHz": 12.5, "axial_b_MHz": {"HSE06": -10.9, "DD-PBE0": -10.7, "r²SCAN": -9.6, "PBEsol": -9.53}, "principal_values_in_HSE06_MHz": [50.6, 47.4, 16.4], "axis_of_b_in_HSE06": "-0.31 0.71 0.64"}, {"nucleus": "¹⁷O", "count": 1, "place_Å": "0.89 -1.35 -0.89", "from_the_nearest_atom_with_the_most_spin_Å": 1.84, "neighbours": "1 Rh at 1.84 Å and 2 Hf at 2.31 to 2.33 Å", "spin_on_each_atom": {"HSE06": 0.45, "DD-PBE0": 0.445, "r²SCAN": 0.42, "PBEsol": 0.413}, "spin_in_its_sphere_in_HSE06": {"s": 0.007, "p": 0.369}, "isotropic_a_MHz": {"HSE06": -18.1, "DD-PBE0": -16.5, "r²SCAN": -25.2, "PBEsol": -7.5}, "core's_part_of_a_in_HSE06_MHz": 31.1, "axial_b_MHz": {"HSE06": -22.3, "DD-PBE0": -21.6, "r²SCAN": -17.8, "PBEsol": -16.0}, "principal_values_in_HSE06_MHz": [-62.8, 18.5, -10.1], "axis_of_b_in_HSE06": "0.50 0.63 -0.59", "quadrupole_coupling_eQVzz/h_MHz": {"HSE06": 4.0, "DD-PBE0": 3.86, "r²SCAN": 3.25, "PBEsol": 2.76}, "η_in_HSE06": 0.93}, {"nucleus": "¹⁷O", "count": 1, "place_Å": "1.58 1.05 0.10", "from_the_nearest_atom_with_the_most_spin_Å": 1.9, "neighbours": "1 Rh at 1.90 Å and 2 Hf at 2.09 to 2.17 Å", "spin_on_each_atom": {"HSE06": 0.122, "DD-PBE0": 0.125, "r²SCAN": 0.133, "PBEsol": 0.142}, "spin_in_its_sphere_in_HSE06": {"s": 0.002, "p": 0.098}, "isotropic_a_MHz": {"HSE06": -6.76, "DD-PBE0": -6.3, "r²SCAN": -9.79, "PBEsol": -4.14}, "core's_part_of_a_in_HSE06_MHz": 8.23, "axial_b_MHz": {"HSE06": -11.5, "DD-PBE0": -11.6, "r²SCAN": -11.8, "PBEsol": -11.4}, "principal_values_in_HSE06_MHz": [-29.8, 5.85, 3.72], "axis_of_b_in_HSE06": "0.69 -0.50 -0.52", "quadrupole_coupling_eQVzz/h_MHz": {"HSE06": -6.54, "DD-PBE0": -6.44, "r²SCAN": -6.02, "PBEsol": -5.63}, "η_in_HSE06": 0.31}, {"nucleus": "¹⁷O", "count": 1, "place_Å": "0.62 -0.69 1.66", "from_the_nearest_atom_with_the_most_spin_Å": 1.9, "neighbours": "1 Rh at 1.90 Å and 2 Hf at 2.12 Å", "spin_on_each_atom": {"HSE06": 0.099, "DD-PBE0": 0.102, "r²SCAN": 0.109, "PBEsol": 0.12}, "spin_in_its_sphere_in_HSE06": {"s": 0.002, "p": 0.079}, "isotropic_a_MHz": {"HSE06": -6.71, "DD-PBE0": -6.39, "r²SCAN": -9.06, "PBEsol": -4.63}, "core's_part_of_a_in_HSE06_MHz": 6.67, "axial_b_MHz": {"HSE06": -10.5, "DD-PBE0": -10.5, "r²SCAN": -10.5, "PBEsol": -10.2}, "principal_values_in_HSE06_MHz": [-27.7, 5.44, 2.1], "axis_of_b_in_HSE06": "-0.53 0.82 0.21", "quadrupole_coupling_eQVzz/h_MHz": {"HSE06": -6.76, "DD-PBE0": -6.66, "r²SCAN": -6.24, "PBEsol": -5.8}, "η_in_HSE06": 0.11}, {"nucleus": "¹⁷O", "count": 1, "place_Å": "-0.77 1.23 -1.58", "from_the_nearest_atom_with_the_most_spin_Å": 2.14, "neighbours": "1 Rh at 2.14 Å and 3 Hf at 2.17 to 2.37 Å", "spin_on_each_atom": {"HSE06": 0.032, "DD-PBE0": 0.032, "r²SCAN": 0.035, "PBEsol": 0.038}, "spin_in_its_sphere_in_HSE06": {"s": 0.001, "p": 0.024}, "isotropic_a_MHz": {"HSE06": -2.98, "DD-PBE0": -2.83, "r²SCAN": -3.74, "PBEsol": -1.7}, "core's_part_of_a_in_HSE06_MHz": 1.99, "axial_b_MHz": {"HSE06": -3.52, "DD-PBE0": -3.54, "r²SCAN": -3.68, "PBEsol": -3.5}, "principal_values_in_HSE06_MHz": [-10.0, 0.98, 0.09], "axis_of_b_in_HSE06": "-0.01 0.05 1.00", "quadrupole_coupling_eQVzz/h_MHz": {"HSE06": -4.57, "DD-PBE0": -4.54, "r²SCAN": -4.28, "PBEsol": -4.14}, "η_in_HSE06": 0.06}, {"nucleus": "¹⁷O", "count": 1, "place_Å": "-1.62 -1.14 0.66", "from_the_nearest_atom_with_the_most_spin_Å": 2.09, "neighbours": "1 Rh at 2.09 Å and 3 Hf at 2.17 to 2.30 Å", "spin_on_each_atom": {"HSE06": 0.018, "DD-PBE0": 0.019, "r²SCAN": 0.021, "PBEsol": 0.024}, "spin_in_its_sphere_in_HSE06": {"s": 0.001, "p": 0.014}, "isotropic_a_MHz": {"HSE06": -2.54, "DD-PBE0": -2.47, "r²SCAN": -3.1, "PBEsol": -1.82}, "core's_part_of_a_in_HSE06_MHz": 1.12, "axial_b_MHz": {"HSE06": -2.68, "DD-PBE0": -2.68, "r²SCAN": -2.77, "PBEsol": -2.57}, "principal_values_in_HSE06_MHz": [-7.9, 0.78, -0.52], "axis_of_b_in_HSE06": "0.28 0.95 0.16", "quadrupole_coupling_eQVzz/h_MHz": {"HSE06": -4.4, "DD-PBE0": -4.37, "r²SCAN": -4.2, "PBEsol": -4.0}, "η_in_HSE06": 0.27}, {"nucleus": "¹⁷O", "count": 1, "place_Å": "-1.11 1.41 0.96", "from_the_nearest_atom_with_the_most_spin_Å": 2.03, "neighbours": "1 Rh at 2.03 Å and 3 Hf at 2.17 to 2.30 Å", "spin_on_each_atom": {"HSE06": 0.037, "DD-PBE0": 0.038, "r²SCAN": 0.048, "PBEsol": 0.053}, "spin_in_its_sphere_in_HSE06": {"p": 0.025}, "isotropic_a_MHz": {"HSE06": 0.21, "DD-PBE0": 0.27, "r²SCAN": -1.87, "PBEsol": 0.48}, "core's_part_of_a_in_HSE06_MHz": 2.17, "axial_b_MHz": {"HSE06": 2.56, "DD-PBE0": 2.54, "r²SCAN": 2.52, "PBEsol": 2.56}, "principal_values_in_HSE06_MHz": [5.34, -3.2, -1.5], "axis_of_b_in_HSE06": "0.76 -0.51 -0.39", "quadrupole_coupling_eQVzz/h_MHz": {"HSE06": -4.59, "DD-PBE0": -4.54, "r²SCAN": -4.25, "PBEsol": -4.03}, "η_in_HSE06": 0.16}, {"nucleus": "¹⁷⁷Hf", "count": 1, "place_Å": "-2.32 2.45 -0.69", "from_the_nearest_atom_with_the_most_spin_Å": 3.45, "neighbours": "7 O at 2.02 to 2.30 Å", "spin_on_each_atom": {"HSE06": 0.001, "DD-PBE0": 0.001, "r²SCAN": 0.001, "PBEsol": 0.002}, "isotropic_a_MHz": {"HSE06": 4.12, "DD-PBE0": 4.26, "r²SCAN": 4.72, "PBEsol": 5.3}, "axial_b_MHz": {"HSE06": 0.57, "DD-PBE0": 0.58, "r²SCAN": 0.68, "PBEsol": 0.82}, "principal_values_in_HSE06_MHz": [5.25, 3.62, 3.48], "axis_of_b_in_HSE06": "0.74 -0.61 0.28"}], "agreement_between_methods": {"about": "Each is against HSE06. The overlap is 1 − Σ|s − s′|/Σ(|s| + |s′|) over all atoms, and is 1 where their spins are the same. The counts and the mean are over the shells above that have a principal value of 5 MHz or more in HSE06, and the mean is of the changes' sizes, in the principal value whose axis lies nearest to that of HSE06's largest. DD-PBE0 has nearly HSE06's share of exact exchange in this host, so their agreement is little test.", "DD-PBE0": {"overlap_of_the_atoms'_spins": 0.99, "shells_with_the_same_sign_of_a": "8 of 8", "same_strongest_shell": true, "mean_change_in_the_largest_principal_value_percent": 2}, "r²SCAN": {"overlap_of_the_atoms'_spins": 0.95, "shells_with_the_same_sign_of_a": "7 of 8", "same_strongest_shell": true, "mean_change_in_the_largest_principal_value_percent": 14}, "PBEsol": {"overlap_of_the_atoms'_spins": 0.91, "shells_with_the_same_sign_of_a": "8 of 8", "same_strongest_shell": true, "mean_change_in_the_largest_principal_value_percent": 19}}, "host_crystal": {"space_group": "P2_1/c", "primitive_cell_Å": ["5.1136 0.0000 -0.0068", "0.0000 5.1816 0.0000", "-0.8647 0.0000 5.2237"], "supercell_matrix": [[-1, 2, -1], [1, 2, 1], [2, -1, -1]], "nearest_image_Å": 12.4}, "run_times": ["a rough start in PBEsol or PBEsol+U, an HSE06 relaxation, and the couplings in HSE06 and then in the three other methods, in VASP (144 atoms): 9,082 s on 16 vCPUs (AMD EPYC).", "a rough start in PBEsol or PBEsol+U and an HSE06 relaxation of the other state, in VASP (144 atoms): 6,500 s on 16 vCPUs (AMD EPYC)."]}